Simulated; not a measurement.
{"formula": "Na3Ag3As2", "space_group": "R-3m", "property": "relaxed structure and formation energy", "method": {"name": "r²SCAN", "program": "dft", "known_error": "On compounds other than oxides and halides in our tests, it missed measured formation enthalpies by 0.06 eV per atom and volumes by 1.6% on average. Its competing phases and elements may have used any of our builds. Put on one zero, their energies agreed within 0.13 meV per atom in nine of ten, but about one magnetic run in fifty ended in another state."}, "notes": ["A learned potential took the relaxation's first steps, and DFT finished it. No distortion of lower symmetry was looked for, except any that an order of spins or orbitals brings, so the crystal may be unstable against one.", "The hull is built from a list of measured and predicted phases of these elements, in the same method. Most of those were relaxed by a learned potential and then loosely by DFT, which in a few left the potential's cell as it was.", "In our tests the cohesive energies of 22 transition metals missed by 0.4 eV per atom on average, and a compound carries its elements' errors in proportion.", "A label such as Na1 counts that element's sites, in the structure's order.", "The formation energy is relative to bcc Na, fcc Ag and black As (not its usual form).", "Our list of phases has no other structure of this formula, so none was compared."], "caution": "Some of these results are doubtful; see the notes after them.", "values": {"formation_energy_eV_per_atom": -0.349, "energy_above_hull_meV_per_atom": 16, "cohesive_energy_eV_per_atom": 2.55, "band_gap_eV": 0.56, "gap_is_direct": false, "least_direct_gap_eV": 0.79, "density_g_per_cm3": 4.85, "volume_Å3_per_atom": 23.19, "magnetic_order": "none", "dimensions_of_bonding": 3, "is_polar": false, "nearest_neighbours_Å": {"Ag–As": 2.56, "Na–As": 2.94}, "neighbours": {"Na1": "6 As at 3.53 Å", "Na2": "4 As (1 at 2.94 and 3 at 3.24 Å) [NaAs₄, with angles of 88 and 120°]", "Ag": "2 As at 2.56 Å and 4 Ag at 2.80 Å", "As": "3 Ag at 2.56 Å and 7 Na (1 at 2.94, 3 at 3.24 and 3 at 3.53 Å)"}, "shortest_distances_of_other_pairs_Å": {"Na–Ag": 3.38, "Na–Na": 3.58}, "lowest_mixture_of_other_formulas": [{"formula": "Na2AgAs", "space_group": "Cmcm", "share_of_atoms": 0.5, "formation_energy_eV_per_atom": -0.473, "structure_is_from": "the Materials Project"}, {"formula": "NaAs", "space_group": "P2_1/c", "share_of_atoms": 0.25, "formation_energy_eV_per_atom": -0.516, "structure_is_from": "the Materials Project"}, {"formula": "Ag", "share_of_atoms": 0.25}], "energy_above_that_mixture_meV_per_atom": 16}, "structure": {"cell": {"a": 5.608, "c": 20.436}, "sites": [["Na", "3a", 0, 0, 0], ["Na", "6c", 0, 0, 0.4077], ["Ag", "9d", 0.5, 0, 0.5], ["As", "6c", 0, 0, 0.264]], "relaxed_in": "r²SCAN", "before_relaxation": {"source": "a calculated one, made by putting other elements into a structure from the Materials Project or the Crystallography Open Database and relaxing it with the learned potential PET-OMat", "space_group": "R-3m", "cell": {"a": 5.714, "c": 20.324}, "sites": [["Na", "3a", 0, 0, 0], ["Na", "6c", 0, 0, 0.4096], ["Ag", "9d", 0.5, 0, 0.5], ["As", "6c", 0, 0, 0.2644]]}}, "notes_on_the_results": {"notes": ["With a gap as narrow as this crystal's, r²SCAN can put the wrong valley lowest, as it does in Ge.", "Through its 6 As, Na1 shares faces with 6 Na, edges with 6 Na, and corners with 6 Na (Na–As–Na 158°). Through its 4 As, Na2 shares faces with 3 Na, edges with 3 Na, and corners with 9 Na (Na–As–Na 120 to 158°). That count leaves out Ag.", "The relaxed crystal is itself among the listed phases, one built by analogy with a form of K₃Ag₃As₂.", "No moments survive from a start with parallel spins.", "The band gap is indirect, from the zone-boundary point k = (0, 0, 1.5) to Γ. The least direct gap lies at a point near k = (0.01, 0, 0.96). Here k is in the reciprocal axes of the conventional cell.", "At its size, the gap in r²SCAN is typically 20 to 40% too narrow, by our tests, and can be under half the real one."]}, "run_times": {"relaxation_and_ground_state": ["The learned potential PET-MAD, first guess at the structure, which DFT may not use (8 atoms): 13 s on 4 vCPUs (AMD EPYC).", "r²SCAN single point, 3 runs (8 atoms): from 9 s (4×4×4 k-mesh, spin-polarised) to 37 s (245 k-points) on 4 vCPUs (Intel Xeon), summing to 76 s.", "r²SCAN relaxation (8 atoms, 108 k-points, 5 steps): 19 s on 4 vCPUs (AMD EPYC 7R32).", "r²SCAN single point with band energies, 4 runs (8 atoms, 196 k-points): from 9 s (bands at 12 k-points) to 36 s (bands at 91 k-points) on 4 vCPUs (Intel Xeon), summing to 72 s.", "Together these used 12 vCPU-minutes."]}}